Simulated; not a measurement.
{"material": "amorphous Y₀.₆Ge₀.₄O₁.₇ on GaN", "family": "amorphous insulators on GaN and silicon carbide", "design": {"channel": "GaN", "host": "Y", "guest": "Ge", "share": 0.4, "nitrogen": 0}, "what": "band alignment of amorphous Y₀.₆Ge₀.₄O₁.₇ on GaN(0001)", "method": "The line-up is the mean of 10 stacks in r²SCAN, and the insulator's edges are the median of 6 vibrating cells in dielectric-dependent PBE0. All were quenched with the learned potential PET-MAD. The channel's edges are HSE06's, with spin–orbit coupling. The code is our DFT code, but for the channel's lattice and spin–orbit shift and the permittivity, which are VASP's. The interfaces are abrupt, with no interlayer. A stack has a gap if r²SCAN gives it over 0.3 eV at its one k-point. The others are averaged in, and the barriers are unsound if they are the majority. The optical permittivity is from r²SCAN in VASP.", "check_against_measurements": {"summary": "Barriers for holes were compared with 18 photoemission values from three groups, mostly of simple oxides on GaN. A change of insulator within one group's values was 0.63 eV off, against 1.03 eV for predicting no change, but among the metal oxides alone it was hardly better than predicting no change. Barriers for electrons failed the same check (1.6 eV off, no better than no change), and oxynitrides, the interface's own dipole and the other properties are unchecked.", "properties": {"barrier for holes": {"bar": "missed, with an error in a change of 0.63 eV, where 0.5 was allowed and predicting no change gives 1.03", "least_change_taken_as_resolved": "0.65 eV"}}, "failed": {"barrier for electrons": "an error in a change of 1.63 eV, against a bar of 0.50 and 1.60 for predicting no change"}}, "known_limit": "Against 12 measured cases on GaN and SiC, ten of this method's conduction edges were within about 0.8 eV, as often high as low. MgO's was about 3 eV too low, and that of an oxide of Al and Ti 1.5 eV too high. So a change in the barrier for electrons between insulators was no better than predicting none.", "caveats": ["By our own rule, a cell is partly crystallised if its cations' strongest Bragg peak is over half a perfect crystal's. Glassy ones have 0.15 to 0.4 of it, and some lie between.", "The hybrid's gaps of these glasses can miss those of real films by about 2 eV either way. Silica's is 9.9 eV against a measured 8.9 (Afanas'ev and Stesmans, 2000), and MgO's barriers on GaN are 2.3 eV for holes and 0.1 for electrons, against a measured 1.2 and 2.8 (Supardan and colleagues, 2019)."], "percent_of_stacks_with_a_gap": 100.0, "channel_gap_ev": 3.154, "values": {"electron_barrier_ev": 1.305, "hole_barrier_ev": 1.301, "insulator_gap_ev": 5.76, "density_g_cm3": 4.705, "optical_permittivity": 3.373}, "standard_errors_of_sampling": {"electron_barrier_ev": 0.123, "hole_barrier_ev": 0.112, "insulator_gap_ev": 0.146, "density_g_cm3": 0.079, "optical_permittivity": 0.052}, "partly_crystallised_but_counted_with_the_rest": {"stacks": "0 of 10", "cells_of_the_glass": "0 of 6"}, "definitions": "The barrier for holes is the channel's valence edge less the insulator's, and that for electrons is the insulator's conduction edge less the channel's. By our own rule, the glass's valence edge passes over one filled level for every 20 anions, which in oxides usually puts it 0.2 to 0.7 eV under the highest, and with nitrogen can put it further. Its conduction edge passes over up to as many empty levels that are spread over fewer than ten atoms.", "run_times": ["r²SCAN and HSE06 on the channel's crystal in our DFT code (4 atoms): 11 s on 16 vCPUs (Intel Xeon).", "melt, quench and vibrations of the glass with PET-MAD, 6 runs (108 atoms): 858 to 2,234 s each on 4 vCPUs (AMD EPYC, Intel Xeon).", "r²SCAN relaxation of the glass in our DFT code, 6 runs (108 atoms): 226 to 385 s each on 16 vCPUs (AMD EPYC, Intel Xeon).", "levels of the glass in our DFT code, once with HSE06 and twice with dielectric-dependent PBE0, 6 runs (108 atoms): 315 to 548 s each on 16 vCPUs (AMD EPYC).", "melt and quench of the insulator on the channel with PET-MAD, 10 runs (285 atoms): 666 to 1,454 s each on 16 vCPUs (AMD EPYC, Intel Xeon).", "r²SCAN relaxation of the stack in our DFT code, 10 runs (375 atoms): 498 to 761 s each on 16 vCPUs (AMD EPYC, Intel Xeon)."]}